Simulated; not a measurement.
{"series": "The residual resistivity of TaC (rock salt) with O on sites of C", "what_changes": "their number", "about": "These values are gathered from the members' own records, and the series may have further members that aren't given here. A pair of members is compared in the methods that have both. The methods disagree on it if two put it in opposite orders, each by more than any stated margin, and it's otherwise too close to tell if one is within that margin. Signs are counted likewise. A percentage is null where the mean size is within the margin. Agreement between methods doesn't show that they're right.", "quantities": [{"quantity": "the residual resistivity, in µΩ·cm", "methods_and_checks": ["The Kubo–Greenwood formula on plane-wave DFT in VASP, with our own extrapolation from an added scattering rate η to none, in three random supercells of about 200 sites, with their atoms at rest after relaxations by a learned potential and then PBEsol. The cells' scatter leaves a value unsure by several per cent or more, in all the methods alike, so close members' order is unsure. We didn't calculate whether a crystal would hold so much disorder. We compared about 680 of our results with about 3 defects for each 100 sites, in PBEsol, with the dilute limit by another method and program, which they needn't match exactly. In hosts with ample carriers, about 530 defects with no spin gave a median of 0.99 times that limit, with four fifths between 0.78 and 1.22 times, and all between 0.3 and 2.5. Another 70 weak scatterers, whose limit is under 5 µΩ·cm, gave 0.8 to 2.3 times, and 34 that were run with spin 0.2 to 1.9. In semimetals and other hosts with few carriers, 46 gave 0.1 to 3.3 times. That leaves out the cases that we call unresolved and ten whose guests lay in another place, and no larger amount was compared. The functionals share these errors, so their spread is no bound on them. This method narrowly passed its lab check on crystals. r²SCAN (or PBEsol, for three with moments) was off by a factor of 1.32 on average, where our limit for passing is 1.35, against the measured residual resistivities of 21 crystals with 2 to 26% of vacancies or solutes. It gave 0.6 to 1.3 times the measured value, but 3.5 times for one nitride whose perfect crystal is unstable. It put in the right order all ten pairs that differ only in amount, and whose measured values differ by over 20%. None had interstitials or exchanged atoms, and none was of NiAl, TiN, Ru, Mo, Rh or Ir."], "members": [{"member": "2.9 for each 100 of all its sites, which is 6% of its C sites", "r²SCAN": 30.7, "PBEsol": 30.1, "LDA": 29.9}, {"member": "5.8 for each 100 of all its sites, which is 12% of its C sites", "r²SCAN": 48.7, "PBEsol": 48.0, "LDA": 48.1}, {"member": "12.0 for each 100 of all its sites, which is 24% of its C sites", "r²SCAN": 83.9, "PBEsol": 80.7, "LDA": 80.7}], "agreement": {"margin": 2.0, "all methods": {"on_each_member's_sign": {"agree": 3, "disagree": 0}, "on_each_pair's_order": {"agree": 3, "disagree": 0}}, "PBEsol against r²SCAN": {"on_each_member's_sign": {"agree": 3, "disagree": 0}, "on_each_pair's_order": {"agree": 3, "disagree": 0}, "mean_difference": -1.5, "mean_absolute_difference_as_percent_of_the_mean_size": 2.8, "mean_absolute_difference_in_changes_between_members_as_percent_of_their_mean_size": 4.9}, "LDA against r²SCAN": {"on_each_member's_sign": {"agree": 3, "disagree": 0}, "on_each_pair's_order": {"agree": 3, "disagree": 0}, "mean_difference": -1.53, "mean_absolute_difference_as_percent_of_the_mean_size": 2.8, "mean_absolute_difference_in_changes_between_members_as_percent_of_their_mean_size": 4.9}}}]}